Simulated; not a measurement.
{"formula": "C9H9Br3N2O3", "space_group": "P-1", "property": "relaxed structure and formation energy", "method": {"name": "r²SCAN+rVV10", "program": "dft", "known_error": "On molecular and organic crystals with hydrogen in our tests, none with a Hubbard U, it put 14 formation energies 0.1 eV per atom below their measured enthalpies, and made volumes 5% too small, on average. Its competing phases and elements may have used any of our builds. Put on one zero, their energies agreed within 0.13 meV per atom in nine of ten, but about one magnetic run in fifty ended in another state."}, "notes": ["The hull is built from a list of measured and predicted phases of these elements, in the same method. Most of those were relaxed by a learned potential and then loosely by DFT, which in a few left the potential's cell as it was.", "The formation energy leaves out zero-point energy, which matters with so much hydrogen, and in our tests those of compounds rich in N–H bonds lay 0.06 to 0.19 eV per atom below their measured enthalpies.", "The cohesive energy is relative to free atoms, and not to free molecules.", "An organic compound can lie far above the hull and still keep, since its bonds change only over high barriers.", "The groups are judged by their atoms' distances, and leave out bonds to metals.", "A label such as C1 counts that element's sites, in the structure's order.", "The formation energy is relative to graphite, H₂ molecules, O₂ molecules, N₂ molecules and solid Br₂.", "Our list of phases has no other structure of this formula, so none was compared.", "In a crystal of molecules, the gap in r²SCAN+rVV10 was typically 35 to 45% narrower than by G₀W₀ in our tests."], "values": {"formation_energy_eV_per_atom": -0.26, "energy_above_hull_meV_per_atom": 284, "cohesive_energy_eV_per_atom": 4.61, "band_gap_eV": 3.5, "gap_is_direct": false, "least_direct_gap_eV": 3.59, "density_g_per_cm3": 2.36, "volume_Å3_per_atom": 11.72, "magnetic_order": "none", "covalent_groups_of_non_metals_per_formula_unit": {"C9H9Br3N2O3": 1}, "dimensions_of_bonding": 0, "is_polar": false, "nearest_neighbours_Å": {"H–N": 1.01, "C–H": 1.09, "C–O": 1.21, "C–N": 1.34, "C–C": 1.39, "C–Br": 1.86}, "neighbours": {"C1": "2 H at 1.09 and 1.10 Å (106° apart), 1 N at 1.44 Å and 1 C at 1.51 Å (N–C–C 108°)", "C2": "2 O at 1.21 and 1.33 Å (126° apart) and 1 C at 1.51 Å", "C3": "1 N at 1.35 Å, 1 C at 1.39 Å (N–C–C 109°) and 1 Br at 1.86 Å", "C4": "1 O at 1.24 Å, 1 N at 1.34 Å and 1 C at 1.46 Å", "C5 and C9": "2 C at 1.39 to 1.41 Å (107 to 108° apart) and 1 Br at 1.86 Å", "C6": "3 H at 1.09 Å and 1 C at 1.50 Å", "C7": "1 N at 1.37 Å and 2 C at 1.39 and 1.46 Å", "C8": "2 H at 1.09 Å (109° apart), 1 O at 1.46 Å and 1 C at 1.50 Å (O–C–C 108°)", "H1, H2, H4, H6, H7, H8 and H9": "1 C at 1.09 to 1.10 Å", "H3": "1 N at 1.01 Å, facing 1 Br at 2.48 Å (N–H···Br 138°)", "H5": "1 N at 1.03 Å, facing 1 O at 1.73 Å (N–H···O 162°)", "O1 and O2": "1 C at 1.21 to 1.24 Å", "O3": "2 C at 1.33 and 1.46 Å (116° apart)", "N1 and N2": "1 H at 1.01 to 1.03 Å and 2 C at 1.34 to 1.44 Å (C–N–C 110 to 121°)", "Br1, Br2 and Br3": "1 C at 1.86 Å"}, "lowest_mixture_of_other_formulas": [{"formula": "NH4Br", "space_group": "P-43m", "share_of_atoms": 0.385, "formation_energy_eV_per_atom": -0.6, "structure_is_from": "the Materials Project"}, {"formula": "C", "share_of_atoms": 0.295}, {"formula": "CO2", "space_group": "Pa-3", "share_of_atoms": 0.154, "formation_energy_eV_per_atom": -1.384, "structure_is_from": "the Materials Project"}, {"formula": "NH4Br3", "space_group": "Pnma", "share_of_atoms": 0.103, "formation_energy_eV_per_atom": -0.467, "structure_is_by_analogy": true}, {"formula": "(H3O)Br", "space_group": "R3m", "share_of_atoms": 0.064, "formation_energy_eV_per_atom": -0.827, "structure_is_from": "the Materials Project"}], "energy_above_that_mixture_meV_per_atom": 284}, "structure": {"cell": {"a": 8.853, "b": 9.07, "c": 9.088, "alpha": 70.42, "beta": 63.18, "gamma": 75.48}, "sites": [["C", "2i", 0.014, 0.1374, 0.3017], ["C", "2i", 0.1628, 0.2013, 0.2881], ["C", "2i", 0.2768, 0.2722, 0.7291], ["C", "2i", 0.2915, 0.8432, 0.5338], ["C", "2i", 0.3495, 0.3702, 0.7614], ["C", "2i", 0.3864, 0.8919, 0.9534], ["C", "2i", 0.4432, 0.7668, 0.4192], ["C", "2i", 0.4626, 0.1927, 0.164], ["C", "2i", 0.4735, 0.654, 0.3332], ["H", "2i", 0.0101, 0.173, 0.1753], ["H", "2i", 0.0324, 0.0085, 0.3376], ["H", "2i", 0.129, 0.7132, 0.5362], ["H", "2i", 0.2707, 0.8725, 0.9511], ["H", "2i", 0.3834, 0.1027, 0.586], ["H", "2i", 0.3774, 0.8505, 0.084], ["H", "2i", 0.3932, 1.0184, 0.9116], ["H", "2i", 0.4537, 0.3204, 0.1126], ["H", "2i", 0.4642, 0.1649, 0.2898], ["O", "2i", 0.1468, 0.297, 0.3621], ["O", "2i", 0.303, 0.9445, 0.5913], ["O", "2i", 0.3094, 0.1398, 0.1858], ["N", "2i", 0.1393, 0.8015, 0.5749], ["N", "2i", 0.4012, 0.1914, 0.6213], ["Br", "2i", 0.0486, 0.249, 0.8082], ["Br", "2i", 0.235, 0.5059, 0.9034], ["Br", "2i", 0.3174, 0.5438, 0.3405]], "relaxed_in": "r²SCAN+rVV10", "before_relaxation": {"source": "a measured one from the Crystallography Open Database", "space_group": "P-1", "cell": {"a": 8.877, "b": 9.25, "c": 9.437, "alpha": 71.89, "beta": 63.06, "gamma": 76.17}, "sites": [["C", "2i", 0.0119, 0.1387, 0.3029], ["C", "2i", 0.1602, 0.2038, 0.2875], ["C", "2i", 0.2794, 0.2696, 0.7287], ["C", "2i", 0.2915, 0.8441, 0.5341], ["C", "2i", 0.3536, 0.3667, 0.7556], ["C", "2i", 0.3911, 0.8792, 0.9533], ["C", "2i", 0.4423, 0.768, 0.4218], ["C", "2i", 0.4584, 0.1995, 0.163], ["C", "2i", 0.4711, 0.6557, 0.3406], ["H", "2i", 0.0044, 0.1665, 0.1981], ["H", "2i", 0.0271, 0.0279, 0.3371], ["H", "2i", 0.1347, 0.7347, 0.5346], ["H", "2i", 0.2888, 0.8554, 0.9588], ["H", "2i", 0.3854, 0.1205, 0.5893], ["H", "2i", 0.3923, 0.8449, 0.0598], ["H", "2i", 0.3951, 0.9878, 0.9161], ["H", "2i", 0.453, 0.3094, 0.1188], ["H", "2i", 0.4675, 0.1775, 0.2664], ["O", "2i", 0.1451, 0.2962, 0.3582], ["O", "2i", 0.3047, 0.943, 0.5887], ["O", "2i", 0.3071, 0.1448, 0.1874], ["N", "2i", 0.1407, 0.8008, 0.5784], ["N", "2i", 0.4024, 0.1889, 0.6231], ["Br", "2i", 0.0521, 0.2432, 0.8132], ["Br", "2i", 0.2414, 0.5019, 0.8916], ["Br", "2i", 0.3127, 0.5468, 0.3512]]}}, "measured": ["Measured at an unlisted temperature: a = 8.877 Å, b = 9.250 Å, c = 9.437 Å, α = 71.89°, β = 63.06° and γ = 76.17° (Acta Crystallographica E, 2006; COD 2208405). The relaxed volume is 6.6% smaller. In the measured cell, the relaxed fractional coordinates put every atom but H within 0.12 Å of its measured place, and every H within 0.27 Å. A measured place of H is often rough, above all where it was found with X-rays, which hardly see H and put it too near the atom that it is bonded to."], "notes_on_the_results": {"notes": ["DFT reaches this structure both by itself and after a learned potential has taken the relaxation's first steps. No distortion of lower symmetry was looked for, except any that an order of spins or orbitals brings, so the crystal may be unstable against one.", "Its volume ends 7% smaller than in the measured structure from which it began. The calculation leaves out thermal and zero-point expansion.", "The strongest bonds, judged by their lengths, form separate C₉H₉O₃N₂Br₃ groups, and the shortest contact between those is H–O at 1.73 Å. Between atoms other than H it is O–N at 2.73 Å.", "No moments survive from a start with parallel spins.", "The band gap is indirect, from a point near k = (0.54, 0.36, 0.62) to the zone-boundary point k = (0, 0.5, 0.5). The least direct gap lies at the zone-boundary point k = (0, 0.5, 0.5). Here k is in the reciprocal axes of the conventional cell."]}, "run_times": {"relaxation_and_ground_state": ["The learned potential PET-MAD, first guess at the structure, which DFT may not use (52 atoms): 34 s on 4 vCPUs (AMD EPYC).", "r²SCAN+rVV10 single point, 2 runs (52 atoms, 18 k-points, spin-polarised): 21 to 24 s each on 16 vCPUs (Intel Xeon).", "r²SCAN+rVV10 relaxation, 5 runs (52 atoms): from 11 s (3×3×3 k-mesh, 2 steps) to 44 s (18 k-points, 17 steps) on 16 vCPUs, summing to 2.1 min.", "r²SCAN+rVV10 single point with band energies, 3 runs (52 atoms, 3×3×3 k-mesh): from 22 s (bands at 15 k-points) to 34 s (bands at 97 k-points) on 16 vCPUs (Intel Xeon), summing to 81 s.", "Together these used 69 vCPU-minutes."]}}